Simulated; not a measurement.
{"series": "Guests put into the same voids of amorphous Ti₄₇N₃₃O₂₀, in which only the guest changes", "guest": "Re", "host": "amorphous Ti₄₇N₃₃O₂₀", "what": "One extra Re atom, put in turn into each cell's roomiest void and the roomiest that lies 4.5 Å or more from that, and the lowest way that was found out of the place in which it comes to rest. That can be the site of a host atom, which it has pushed away. These are single hops, often uphill or with neighbours moving too, and not a path across the film.", "method": "Plane-wave PAW DFT in our DFT code, in neutral cells at the host's own lattice, with a Gaussian smearing of 0.1 eV and no vibrational terms. r²SCAN relaxed the atoms to about 0.025 eV/Å, and ran climbing-image elastic bands to 0.06, at the one k-point (¼, ¼, ¼) and without the program's default test that a top has only one unstable direction. Its energies are single points with a search for lower electronic states, on a shifted 2×2×2 mesh, with a smooth cutoff centred on 540 eV, and are extrapolated to no smearing. PBEsol and RPBE have the same structures, scaled to the host's volume in that functional, with no relaxation or search of their own, so a very low barrier can come out negative. They start from r²SCAN's state, or for a foreign guest from V to Ni afresh, with a moment on it.", "search": "The learned potential PET-MAD-S 1.6 let the guest fall, up to six times, to any lower state that it found within 2 Å or behind a barrier under 0.3 eV. It then pulled it in up to 16 directions until it rested in a well 2 Å or more away, and relaxed up to six of those paths. r²SCAN ran up to four of the lowest. From r²SCAN's start, another learned potential then made bands to up to 32 points around the guest, and r²SCAN ran up to three of the lowest. Where r²SCAN met a lower start, both searches proposed again from there, for up to six rounds in all. r²SCAN's lowest band from the last start that moves the guest 1.8 Å or more is given, with any that ends in a well preferred.", "definitions": "The solution energy is the cell's with the guest, less the host's and that of an atom of the guest's element. Where the host relaxed to a lower state once the guest was taken out, that state is the reference (host_settled_by_eV). The barrier is the path's top over its start, and the top over the element is the sum of those two. Any settling of the glass along the path counts in its top and end. An element's reference is its crystal, relaxed in each functional: hexagonal close-packed Re. A rate is (kT/h) exp(−barrier/kT), with that prefactor assumed, for a guest that is already at the start. It ignores the hop back, and so is no rate of diffusion. Neighbours lie within 0.45 Å of the sum of the two covalent radii. Charges and volumes are Bader's, and are null where the program warned of unstable basins at or beside the guest, and for Be, whose charges proved erratic. Moments are Hirshfeld's, and in a host that is otherwise no magnet a small one on the cell alone may be an artefact. atoms_near lists those within 3.6 Å of the guest, by their x, y and z from it in Å. band is at the one k-point, and gives each image's distance of the guest from its start in Å, and its energy in eV. Of the other bands, an unfinished one was usually stopped as too high, so its top is no saddle, and one to no well ends under 0.05 eV below its top. band's_warnings are the program's own codes. estimated_change_at_a_relaxed_volume_eV comes from the pressures and the bulk modulus, and isn't included in any value.", "lab_check": "This missed its check. It rests on three loose measurements of Cu's activation energy, with a mark of 25% on average. The last probably includes the energy of solution, and our mean top over the element is 58% under it. We found no value that we could use for amorphous Ta–N, Ta–Si–N, Ti–Si–N, W–N or a carbide. In 32 scored cases in metallic glasses the same barrier was on average 53% off, and too low in all. So these single hops' barriers and rates shouldn't be taken for those of long-range diffusion. No solution energy was checked.", "known_errors": "Sites differ, so in nitrides and carbides a case's mean solution energy has a standard error of about 0.24 eV (34% of its typical size), and its mean barrier one of 0.23 eV (18%). In other hosts those are 0.16 eV (26%) and 0.18 eV (16%). A missed path leaves a barrier too high, and a missed site leaves a solution energy too high and usually its barrier too low. A settling of the glass that no run exposed counts as binding, and leaves a solution energy too low. The later rounds of the search lowered the first round's top by over 0.1 eV in 161 of 791 voids. In 5% of hops the motion across the top is chiefly the host's, so the barrier of the guest's own step may differ. In 15 cases, a search twice as hard from another seed moved 90 solution energies by a mean of 0.24 eV (31% of their mean size): 22 down and 14 up by over 0.1 eV, and at worst by 2.0. It moved 88 barriers by a mean of 0.29 eV (22% of their mean size): 22 down and 24 up by over 0.1 eV, and at worst by 2.5. It moved those 15 cases' mean barriers by a mean of 0.16 eV (12% of their mean size). Going from the one k-point to the mesh moved 1309 barriers of voids and vacancies by a mean of 0.05 eV (5% of their mean size), and a 3×3×3 mesh then moved 16 voids' barriers by a mean of 0.02 eV (1% of their mean size). VASP's r²SCAN, on the same structures, differed from 23 barriers by a mean of 0.005 eV (0.5% of their mean size). The test of a top's order left 13 voids' barriers unchanged, 12 of them in metallic glasses. Three more, in trial cells of nitrides, gave no comparison, as the repeat found a lower start. No larger cell was tried.", "the_host": {"cells": "3 periodic cells with no surface, chosen from four or five for a low energy and no strong Bragg peak, though so small a cell can be partly ordered or demixed. Learned potentials quenched them from the melt (NEP89, under 1 GPa, at about 400 K/ps; PET-MAD-S 1.6 at about 700 K/ps), with springs to keep hot anions from pairing. The learned PET-MAD-S 1.6 annealed each briefly and kept whichever of 400 or more local disturbances, swaps of unlike atoms among them, lowered it, and r²SCAN relaxed it to about zero stress. Such a glass can still settle further, and a deposited film can be more porous, less pure or crystalline.", "atoms_in_a_cell": {"N": 40, "O": 24, "Ti": 56}, "in_r²SCAN_without_spin": {"density_g_cm3": 4.66, "one_cell's_rough_bulk_modulus_GPa": 180, "states_at_the_Fermi_level_per_eV_and_atom": 0.39, "mean_Bader_charges_e": {"N": -1.72, "O": -1.32, "Ti": 1.79}}}, "voids_that_led_to_another's_place": 1, "over_the_voids": {"solution_energy_eV": {"count": 5, "mean": {"r²SCAN": 2.05, "PBEsol": 1.8, "RPBE": 2.32}, "r²SCAN's_range": [0.77], "r²SCAN's_standard_error": 0.54, "methods'_agreement_beyond_0.05_eV": {"on_each_member's_sign": {"agree": 4, "disagree": 0, "too_close_to_tell": 1}, "on_each_pair's_order": {"agree": 9, "disagree": 1}}}, "barrier_eV": {"count": 5, "mean": {"r²SCAN": 2.02, "PBEsol": 1.95, "RPBE": 1.99}, "r²SCAN's_range": [2.98], "r²SCAN's_standard_error": 0.28, "methods'_agreement_beyond_0.05_eV": {"on_each_member's_sign": {"agree": 5, "disagree": 0}, "on_each_pair's_order": {"agree": 7, "disagree": 3}}}, "top_over_the_element_eV": {"count": 5, "mean": {"r²SCAN": 4.06, "PBEsol": 3.76, "RPBE": 4.31}, "r²SCAN's_range": [2.38], "r²SCAN's_standard_error": 0.49, "methods'_agreement_beyond_0.05_eV": {"on_each_member's_sign": {"agree": 5, "disagree": 0}, "on_each_pair's_order": {"agree": 10, "disagree": 0}}}}, "voids": [{"cell": 1, "doubts": ["Some of these results are doubtful; see the notes after them."], "solution_energy_eV": {"r²SCAN": 0.77, "PBEsol": 0.0, "RPBE": 1.16}, "barrier_eV": {"r²SCAN": 1.61, "PBEsol": 1.71, "RPBE": 1.48}, "top_over_the_element_eV": {"r²SCAN": 2.38, "PBEsol": 1.71, "RPBE": 2.64}, "end_over_start_eV": {"r²SCAN": 0.86, "PBEsol": 1.01, "RPBE": 1.02}, "log10_of_the_hop's_rate_per_s": {"100 °C": {"r²SCAN": -8.8, "PBEsol": -10.2, "RPBE": -7.1, "spread": 3.1}, "400 °C": {"r²SCAN": 1.1, "PBEsol": 0.4, "RPBE": 2.1, "spread": 1.7}}, "in_r²SCAN": {"start's_distance_from_the_void_Å": 4.2, "at_the_start": {"neighbours": {"N": {"count": 3, "shortest_Å": 2.02, "mean_Å": 2.13}, "Ti": {"count": 9, "shortest_Å": 2.57, "mean_Å": 2.89}}, "charge_e": -0.18, "volume_Å³": 20.7, "moment_μB": 0.0, "cell's_moment_μB": 0.2, "atoms_near": "N 1.11 1.67 0.27; N -1.10 -1.49 1.09; N -1.88 0.81 -0.81; Ti -1.30 -0.54 -2.15; Ti -0.45 2.49 -0.77; O -0.96 0.91 2.35; Ti 1.13 0.79 2.41; Ti -2.32 1.25 1.02; Ti 1.27 0.39 -2.56; Ti -0.20 -2.90 0.02; Ti 2.09 -1.80 1.06; Ti 2.96 0.84 0.08; O 0.99 -1.10 2.75; O -2.08 -2.20 -1.20; Ti -1.64 -0.83 2.85; O 3.26 -1.08 -0.18; O -1.40 3.11 0.86"}, "host_atoms_displaced_over_1_Å_at_the_start": {"N": 3, "O": 2}, "rise_in_the_cell's_pressure_on_insertion_GPa": -1.78, "estimated_change_at_a_relaxed_volume_eV": {"solution_energy": -0.07, "barrier": 0.04}, "at_the_top": {"neighbours": {"N": {"count": 1, "shortest_Å": 2.17, "mean_Å": 2.17}, "O": {"count": 2, "shortest_Å": 2.07, "mean_Å": 2.22}, "Ti": {"count": 7, "shortest_Å": 2.41, "mean_Å": 2.76}}, "charge_e": -0.43, "volume_Å³": 21.4, "moment_μB": 0.0, "cell's_moment_μB": 0.5, "atoms_near": "O 1.99 -0.46 0.34; N -0.05 2.12 0.46; O 0.28 -0.80 -2.22; Ti 0.04 1.45 -1.92; Ti 1.92 1.55 0.62; Ti -0.45 1.08 2.32; Ti 1.20 -1.31 1.93; Ti -1.58 -2.14 0.68; Ti -2.50 0.26 -1.37; N 0.63 -2.81 0.45; O -0.10 -0.50 3.35; Ti -1.69 3.09 -0.18; O -3.21 -1.46 -0.40"}, "moving_most_across_the_top": "the guest", "at_the_end": {"neighbours": {"N": {"count": 1, "shortest_Å": 2.01, "mean_Å": 2.01}, "O": {"count": 2, "shortest_Å": 1.98, "mean_Å": 2.08}, "Ti": {"count": 8, "shortest_Å": 2.45, "mean_Å": 3.01}}, "charge_e": -0.14, "volume_Å³": 23.4, "moment_μB": 0.0, "cell's_moment_μB": 0.2}, "jump_Å": 2.83, "neighbours_left_behind": 7, "other_atoms_that_moved_over_1_Å": [], "band": [[0.0, 0.0], [0.4, 0.73], [0.8, 0.81], [1.1, 1.05], [1.5, 1.6], [1.9, 1.1], [2.0, 0.82], [2.0, 0.64], [2.2, 0.1], [2.7, 0.82], [2.8, 0.87]], "band's_warnings": ["neb_end_point"], "moved_with_spin": false, "rise_in_the_cell's_pressure_from_start_to_top_GPa": 0.64}, "notes_on_the_results": {"doubts": ["The guest was still finding lower places when its search ended, so fewer ways out of the last were tried."]}}, {"cell": 2, "barrier_eV": {"PBEsol": 1.76, "RPBE": 1.63}, "end_over_start_eV": {"PBEsol": 1.07, "RPBE": 0.89}, "log10_of_the_hop's_rate_per_s": {"100 °C": {"r²SCAN": -6.5, "PBEsol": -10.9, "RPBE": -9.1, "spread": 4.4}, "400 °C": {"r²SCAN": 2.4, "PBEsol": -0.1, "RPBE": 0.9, "spread": 2.5}}, "in_r²SCAN": {"start's_distance_from_the_void_Å": 0.2, "at_the_start": {"neighbours": {"N": {"count": 2, "shortest_Å": 2.06, "mean_Å": 2.19}, "O": {"count": 3, "shortest_Å": 2.1, "mean_Å": 2.13}, "Ti": {"count": 8, "shortest_Å": 2.54, "mean_Å": 2.86}}, "charge_e": 0.5, "volume_Å³": 17.1, "moment_μB": 0.0}, "host_atoms_displaced_over_1_Å_at_the_start": {"O": 1}, "rise_in_the_cell's_pressure_on_insertion_GPa": 1.08, "estimated_change_at_a_relaxed_volume_eV": {"solution_energy": -0.03, "barrier": -0.03}, "at_the_top": {"neighbours": {"O": {"count": 3, "shortest_Å": 2.02, "mean_Å": 2.09}, "Ti": {"count": 7, "shortest_Å": 2.5, "mean_Å": 2.81}}, "charge_e": -0.12, "volume_Å³": 21.3, "moment_μB": 0.0, "cell's_moment_μB": 0.4}, "moving_most_across_the_top": "Ti, 3.7 Å from the guest", "at_the_end": {"neighbours": {"O": {"count": 3, "shortest_Å": 2.02, "mean_Å": 2.07}, "Ti": {"count": 7, "shortest_Å": 2.56, "mean_Å": 2.78}}, "charge_e": 0.0, "volume_Å³": 20.3, "moment_μB": 0.0, "cell's_moment_μB": 1.0}, "jump_Å": 2.59, "neighbours_left_behind": 9, "other_atoms_that_moved_over_1_Å": [], "band": [[0.0, 0.0], [0.2, 0.4], [0.4, 0.18], [0.5, 0.37], [0.7, 0.75], [1.3, 0.75], [1.7, 0.95], [2.0, 1.22], [2.5, 1.39], [2.5, 0.9], [2.6, 0.78]], "other_bands'_tops_eV": ["1.46", "1.46", "2.12 (unfinished)"], "moved_with_spin": false, "rise_in_the_cell's_pressure_from_start_to_top_GPa": 0.47}}, {"cell": 2, "solution_energy_eV": {"r²SCAN": 2.85, "PBEsol": 2.63, "RPBE": 3.05}, "end_over_start_eV": {"PBEsol": 0.61, "RPBE": 0.49}, "log10_of_the_hop's_rate_per_s": {"100 °C": {"r²SCAN": -11.5, "PBEsol": -8.7, "RPBE": -11.6, "spread": 2.9}, "400 °C": {"r²SCAN": -0.4, "PBEsol": 1.2, "RPBE": -0.4, "spread": 1.6}}, "in_r²SCAN": {"start's_distance_from_the_void_Å": 0.8, "at_the_start": {"neighbours": {"N": {"count": 2, "shortest_Å": 2.08, "mean_Å": 2.15}, "O": {"count": 2, "shortest_Å": 2.02, "mean_Å": 2.11}, "Ti": {"count": 9, "shortest_Å": 2.54, "mean_Å": 2.89}}, "charge_e": 0.01, "volume_Å³": 19.2, "moment_μB": 0.0, "cell's_moment_μB": 0.7}, "host_atoms_displaced_over_1_Å_at_the_start": {"O": 1}, "rise_in_the_cell's_pressure_on_insertion_GPa": 1.31, "estimated_change_at_a_relaxed_volume_eV": {"solution_energy": -0.04, "barrier": 0.03}, "at_the_top": {"neighbours": {"N": {"count": 2, "shortest_Å": 2.06, "mean_Å": 2.16}, "O": {"count": 2, "shortest_Å": 2.15, "mean_Å": 2.15}, "Ti": {"count": 9, "shortest_Å": 2.46, "mean_Å": 3.03}}, "charge_e": 0.45, "volume_Å³": 18.4, "moment_μB": 0.0, "cell's_moment_μB": 0.8}, "moving_most_across_the_top": "O, 2.1 Å from the guest", "at_the_end": {"neighbours": {"N": {"count": 2, "shortest_Å": 1.93, "mean_Å": 1.99}, "O": {"count": 1, "shortest_Å": 2.25, "mean_Å": 2.25}, "Ti": {"count": 6, "shortest_Å": 2.37, "mean_Å": 2.78}}, "charge_e": -0.02, "volume_Å³": 21.3, "moment_μB": 0.0, "cell's_moment_μB": 0.4}, "jump_Å": 2.82, "neighbours_left_behind": 9, "other_atoms_that_moved_over_1_Å": ["O 1.6"], "band": [[0.0, 0.0], [0.4, 0.43], [0.5, 1.03], [0.3, 0.9], [0.6, 1.44], [1.1, 1.85], [1.7, 1.57], [2.1, 1.43], [2.5, 1.14], [2.6, 0.5], [2.8, 0.59]], "band's_warnings": ["neb_end_point"], "other_bands'_tops_eV": ["1.85", "2.17 (unfinished)", "2.28 (unfinished)", "2.28 (unfinished)", "2.28 (unfinished)", "3.64 (unfinished)"], "moved_with_spin": false, "rise_in_the_cell's_pressure_from_start_to_top_GPa": -0.91}}, {"cell": 3, "doubts": ["Some of these results are doubtful; see the notes after them."], "solution_energy_eV": {"r²SCAN": 1.34, "PBEsol": 1.78, "RPBE": 1.71}, "barrier_eV": {"r²SCAN": 2.26, "PBEsol": 1.97, "RPBE": 2.05}, "top_over_the_element_eV": {"r²SCAN": 3.59, "PBEsol": 3.75, "RPBE": 3.76}, "end_over_start_eV": {"r²SCAN": 2.2, "PBEsol": 2.01, "RPBE": 2.02}, "log10_of_the_hop's_rate_per_s": {"100 °C": {"r²SCAN": -17.6, "PBEsol": -13.7, "RPBE": -14.7, "spread": 3.9}, "400 °C": {"r²SCAN": -3.7, "PBEsol": -1.6, "RPBE": -2.2, "spread": 2.1}}, "in_r²SCAN": {"start's_distance_from_the_void_Å": 1.3, "at_the_start": {"neighbours": {"N": {"count": 1, "shortest_Å": 2.08, "mean_Å": 2.08}, "Ti": {"count": 9, "shortest_Å": 2.39, "mean_Å": 2.74}}, "charge_e": -1.68, "volume_Å³": 26.9, "moment_μB": 0.0, "cell's_moment_μB": 0.6, "atoms_near": "N 0.37 -1.98 0.50; Ti 2.09 0.85 -0.78; Ti 0.04 -0.29 -2.55; Ti 0.93 0.95 2.21; Ti -1.91 1.48 1.06; Ti -1.01 -1.42 2.00; Ti -1.25 -2.34 -0.79; Ti -0.29 2.59 -1.15; Ti 1.77 -2.20 -1.17; Ti 2.12 -1.69 1.61; N 3.18 -0.74 -0.28; O -2.50 -2.02 0.67; N 1.99 0.05 -2.66; O -0.57 1.66 -2.90; N 0.22 -0.54 3.35; O -0.77 2.31 2.55; N 0.11 -2.50 -2.50"}, "host_atoms_displaced_over_1_Å_at_the_start": {"O": 4, "Ti": 3}, "rise_in_the_cell's_pressure_on_insertion_GPa": 1.86, "estimated_change_at_a_relaxed_volume_eV": {"solution_energy": -0.07, "barrier": 0.0}, "at_the_top": {"neighbours": {"O": {"count": 3, "shortest_Å": 2.0, "mean_Å": 2.15}, "Ti": {"count": 10, "shortest_Å": 2.51, "mean_Å": 2.93}}, "charge_e": -0.54, "volume_Å³": 20.3, "moment_μB": 0.0, "cell's_moment_μB": 0.5, "atoms_near": "O 0.81 0.86 -1.61; O -1.72 0.22 1.16; O -1.87 0.34 -1.42; Ti 1.11 2.24 0.08; Ti -0.21 1.10 2.27; Ti 2.49 -0.48 0.69; Ti 0.28 -2.62 0.23; Ti -1.97 1.85 0.10; Ti 1.60 -0.96 -2.20; O -0.41 -1.22 -2.63; O -0.94 -2.37 1.80; Ti -0.51 0.75 -3.06; N -0.32 2.96 1.25; Ti -2.32 -1.57 -1.78; Ti 0.67 -1.71 2.81; O -1.29 -3.05 -0.93; N 1.94 -2.46 1.47; Ti -2.16 -1.14 2.55"}, "moving_most_across_the_top": "N, 3.2 Å from the guest", "at_the_end": {"neighbours": {"O": {"count": 3, "shortest_Å": 1.99, "mean_Å": 2.16}, "Ti": {"count": 9, "shortest_Å": 2.49, "mean_Å": 2.86}}, "charge_e": -0.54, "volume_Å³": 20.2, "moment_μB": 0.0, "cell's_moment_μB": 0.5}, "jump_Å": 1.89, "neighbours_left_behind": 4, "other_atoms_that_moved_over_1_Å": ["Ti 1.4", "O 1.2", "N 1.0"], "band": [[0.0, 0.0], [0.0, 0.21], [0.3, 0.63], [0.6, 0.77], [0.8, 1.28], [1.2, 1.91], [1.5, 1.35], [1.7, 1.49], [1.9, 1.83], [1.9, 2.25], [1.9, 2.17]], "other_bands'_tops_eV": ["3.88 (unfinished)", "4.62 (unfinished)", "5.01 (unfinished)"], "moved_with_spin": false, "rise_in_the_cell's_pressure_from_start_to_top_GPa": 0.04}, "notes_on_the_results": {"doubts": ["The motion across the top is chiefly that of other atoms, so the barrier of the hopping atom's own step may differ."]}}, {"cell": 3, "solution_energy_eV": {"r²SCAN": 1.53, "PBEsol": 1.27, "RPBE": 1.76}, "barrier_eV": {"r²SCAN": 2.98, "PBEsol": 2.73, "RPBE": 2.99}, "top_over_the_element_eV": {"r²SCAN": 4.5, "PBEsol": 3.99, "RPBE": 4.75}, "end_over_start_eV": {"r²SCAN": 1.94, "PBEsol": 1.96, "RPBE": 2.02}, "log10_of_the_hop's_rate_per_s": {"100 °C": {"r²SCAN": -27.3, "PBEsol": -23.9, "RPBE": -27.4, "spread": 3.5}, "400 °C": {"r²SCAN": -9.1, "PBEsol": -7.3, "RPBE": -9.2, "spread": 1.9}}, "in_r²SCAN": {"start's_distance_from_the_void_Å": 1.1, "at_the_start": {"neighbours": {"N": {"count": 3, "shortest_Å": 2.01, "mean_Å": 2.03}, "Ti": {"count": 9, "shortest_Å": 2.42, "mean_Å": 2.8}}, "charge_e": -0.19, "volume_Å³": 19.6, "moment_μB": 0.0, "cell's_moment_μB": 1.3, "atoms_near": "N -0.96 -0.36 -1.72; N 0.25 -1.92 0.52; N 0.81 0.87 1.69; Ti 2.22 0.93 -0.18; Ti -1.47 0.93 1.90; Ti 0.76 -1.13 2.28; Ti -1.08 -2.30 -0.86; Ti 1.15 -0.75 -2.41; Ti -2.80 0.12 -0.66; Ti -1.18 1.55 -2.24; Ti 2.28 -2.13 -0.01; Ti 0.59 2.87 1.11; O -1.48 -0.87 2.66; O -2.83 -1.66 0.19; O -2.45 2.16 -0.80; N 2.64 0.81 -2.08; N 3.47 -0.52 0.38"}, "host_atoms_displaced_over_1_Å_at_the_start": {"N": 1, "O": 1}, "rise_in_the_cell's_pressure_on_insertion_GPa": 1.27, "estimated_change_at_a_relaxed_volume_eV": {"solution_energy": -0.03, "barrier": 0.03}, "at_the_top": {"neighbours": {"N": {"count": 3, "shortest_Å": 2.13, "mean_Å": 2.18}, "O": {"count": 1, "shortest_Å": 2.1, "mean_Å": 2.1}, "Ti": {"count": 7, "shortest_Å": 2.43, "mean_Å": 2.82}}, "charge_e": 0.42, "volume_Å³": 17.1, "moment_μB": 0.0, "cell's_moment_μB": 0.1, "atoms_near": "O -0.62 1.71 -1.05; N -1.36 -1.61 -0.30; N 1.89 -0.69 -0.84; N 1.52 1.38 0.89; Ti 1.94 -0.61 1.32; Ti -1.87 -0.05 -1.62; Ti 0.46 -2.24 -1.15; Ti -0.08 1.39 2.34; N 0.19 -0.74 2.63; Ti -1.98 2.29 0.32; O -3.08 0.63 0.04; Ti 0.89 3.13 -0.12; Ti 2.98 1.05 -0.78; O 1.70 1.21 -2.74; N -0.45 3.22 1.33"}, "moving_most_across_the_top": "the guest", "at_the_end": {"neighbours": {"N": {"count": 2, "shortest_Å": 2.02, "mean_Å": 2.06}, "O": {"count": 1, "shortest_Å": 2.03, "mean_Å": 2.03}, "Ti": {"count": 9, "shortest_Å": 2.57, "mean_Å": 2.87}}, "charge_e": -0.16, "volume_Å³": 20.7, "moment_μB": 0.0, "cell's_moment_μB": 0.8}, "jump_Å": 2.83, "neighbours_left_behind": 8, "other_atoms_that_moved_over_1_Å": [], "band": [[0.0, 0.0], [0.1, 0.23], [0.5, 1.55], [1.2, 2.7], [1.4, 2.78], [1.5, 2.94], [1.7, 2.92], [1.9, 3.01], [2.3, 2.75], [2.6, 2.3], [2.8, 2.07]], "other_bands'_tops_eV": ["3.08", "3.34 (unfinished)", "3.41 (unfinished)", "3.68 (unfinished)", "3.79 (unfinished)", "3.85 (unfinished)"], "moved_with_spin": false, "rise_in_the_cell's_pressure_from_start_to_top_GPa": -1.1}}], "run_times": ["a search for paths on the learned potential PET-MAD-S 1.6 (121 atoms): 10,205 s on 16 vCPUs (Intel Xeon).", "r²SCAN relaxations and elastic bands in our DFT code, for a guest in a void, 23 runs (121 atoms): 42 to 187 s each on one H100.", "searches for saddles and their ends with a learned potential, and not DFT, 12 runs (121 atoms): 61 to 269 s each on one shared H100.", "a search for paths on the learned potential PET-MAD-S 1.6, 5 runs (121 atoms): 1,486 to 4,042 s each on 4 vCPUs (AMD EPYC, Intel Xeon).", "searches for lower electronic states, and single points in r²SCAN, PBEsol and RPBE, in our DFT code, 7 runs (120 to 121 atoms): 76 to 196 s each on one H100.", "r²SCAN relaxation of an element's crystal in our DFT code (2 atoms): 48 s on 8 vCPUs (Intel Xeon).", "PBEsol relaxation of an element's crystal in our DFT code (2 atoms): 11 s on 8 vCPUs (AMD EPYC 9755).", "RPBE relaxation of an element's crystal in our DFT code (2 atoms): 35 s on 8 vCPUs (Intel Xeon).", "searches for lower electronic states, and single points in r²SCAN, PBEsol and RPBE, in our DFT code, 3 runs (120 atoms): 40 to 101 s each on one H200."]}